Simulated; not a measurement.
{"formula": "Na3POS3", "space_group": "Cmc2_1", "property": "Pockels effect", "method": {"name": "r²SCAN perturbation theory for χ⁽²⁾, the Raman tensors, the Born charges and the vibrations at Γ, in a clamped cell at 0 K and at low optical frequency", "program": "The DFT code, with our own scripts for combining those by Veithen, Gonze and Ghosez's formula", "known_error": "In our tests on ten bulk crystals with gaps over 1.5 eV in r²SCAN, a main entry was typically 16% from the measured one and 0.6 to 1.3 times it, but three or four times off against films of AlN and GaN, and other entries were rougher."}, "notes": ["r is in Voigt's notation, with x, y and z along a, b and c. Symmetry gives the entries that aren't listed, and all change sign in the inverted crystal.", "Each largest value is over all polarisations of the light and directions of the field. The field's sense, which isn't given, is the one that makes r positive, and its parts' signs follow that.", "A field E changes the refractive index n by −n³rE/2.", "The remaining notes are on the crystal's structure and ground state.", "The gap in r²SCAN is typically 20 to 30% too narrow, by our tests."], "structure": {"cell": {"a": 9.51, "b": 11.568, "c": 5.89}, "sites": [["Na", "4a", 0, 0.1293, 0], ["Na", "8b", 0.202, 0.3825, 0.0459], ["P", "4a", 0, 0.2942, 0.4355], ["O", "4a", 0, 0.3033, 0.1765], ["S", "4a", 0, 0.1199, 0.5208], ["S", "8b", 0.1792, 0.3674, 0.5626]], "relaxed_in": "r²SCAN", "starting_structure": "a measured one from the Crystallography Open Database"}, "values": {"largest_r_pm_per_V": 1.57, "largest_n3r_pm_per_V": 9.15, "largest_n3r_over_the_permittivity_along_the_field_pm_per_V": 1.07, "of_the_largest_r": {"light_polarised": "at θ = 47° from z and φ = 0° from x", "field": "at θ = 79° from z and φ = 0° from x", "electrons_part_pm_per_V": 1.06, "ions_part_pm_per_V": 0.51, "clamped_permittivity_along_the_field": 9.63, "vibrations_that_give_most": [{"frequency_cm-1": 116, "part_pm_per_V": -1.35, "kinetic_energy": "57% on Na and 39% on S"}, {"frequency_cm-1": 73, "part_pm_per_V": 1.13, "kinetic_energy": "75% on Na and 24% on S"}, {"frequency_cm-1": 99, "part_pm_per_V": 0.69, "kinetic_energy": "50% on Na and 49% on S"}]}, "of_the_largest_n3r_over_the_permittivity": {"light_polarised": "at θ = 49° from z and φ = 90° from x", "field": "at θ = 84° from z and φ = 90° from x", "refractive_index": 1.79, "r_pm_per_V": 1.46, "electrons_part_pm_per_V": 0.51, "ions_part_pm_per_V": 0.96, "clamped_permittivity_along_the_field": 7.81, "vibrations_that_give_most": [{"frequency_cm-1": 83, "part_pm_per_V": 1.43, "kinetic_energy": "49% on Na and 45% on S"}, {"frequency_cm-1": 188, "part_pm_per_V": -0.56, "kinetic_energy": "51% on S and 45% on Na"}]}, "r_pm_per_V": {"r51": -1.55, "r42": -1.48, "r13": -0.79, "r23": -0.32, "r33": 0.27}, "electrons_parts_pm_per_V": {"r51": -1.03, "r42": -0.5, "r13": -0.86, "r23": -0.43, "r33": 0.34}, "ions_parts_pm_per_V": {"r51": -0.52, "r42": -0.97, "r13": 0.07, "r23": 0.11, "r33": -0.08}, "refractive_indices_for_light_polarised": {"along a": 1.874, "along b": 1.858, "along c": 1.71}}, "ground_state": {"method": "r²SCAN", "program": "dft", "energy_above_hull_meV_per_atom": 0, "magnetic_order": "none"}, "notes_on_the_results": {"notes": ["The electrons' response keeps r²SCAN's own gap, which is about 3.4 eV on its k-mesh, though a mesh can miss the band edges. The cell is clamped, as above its acoustic resonances, so the part that a piezoelectric strain adds is left out.", "An assumed error of 0.06 eV/Å² in the force constants could change the largest r by about 0.27 pm/V.", "The product n³r is largest for about the same light and field as r.", "An assumed error of 0.06 eV/Å² in the force constants could change the r in the largest n³r over the permittivity by about 0.18 pm/V."]}, "run_times": {"this_property": ["r²SCAN DFPT Raman tensors and χ⁽²⁾ with their ground state (16 atoms, 3×3×3 k-mesh, 96-point k-mesh for the density and further k-points of its own for the field's response): 71 s on 16 vCPUs (Intel Xeon).", "r²SCAN DFPT Γ-point phonons, permittivity and Born charges with their ground state (16 atoms, 32 k-points, further k-points of its own for the field's response): 33 s on 16 vCPUs (AMD EPYC).", "Together these used 28 vCPU-minutes."]}}